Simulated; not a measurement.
{"material": "amorphous Ge₂₆Sb₁₇Se₅₇", "family": "selector and phase-change alloys", "design": {"base": "Se", "second": "Ge", "second_percent": 26, "third": "Sb", "third_percent": 17, "fourth": null, "fourth_percent": 0}, "nominal_atomic_percent": {"Ge": 26.0, "Sb": 17.0, "Se": 57.0}, "method": "One cell of this glass, which learned potentials quenched from the melt and DFT then relaxed. One cell's values scatter about the glass's. The melts were cooled under a load, which was chosen to bring six trial glasses near their measured densities. So fast a quench leaves more disorder than a real glass has, and the composition may really crystallise or unmix. VASP then calculated the cells in r²SCAN+rVV10 at one k-point, without spin. A cell counts as relaxed if no force is over 0.15 eV/Å. A learned potential proposes how the ions follow a strain or a field, and directions in which it slides are pinned. That can leave one cell's modulus a fifth too high. The moduli are Voigt's averages, an upper bound. Neighbours are counted within 0.4 Å of the sum of their covalent radii but not across four-membered rings, and their means are over the atoms. The mean bond length averages each kind of bond's median. The formation energy is from the elements' crystals and molecules, whose runs had their own cutoff and k-meshes, with no correction. The electrons' responses are plain r²SCAN's. The spectrum is of independent electrons on a finer mesh, with the empty bands raised by HSE06's shift. Tauc's line is fitted where α is 100,000 to 400,000 per cm. The index is at 1550 nm, from that spectrum alone. The index leaves out the defects' absorption, below the Tauc gap or under 0.25 eV in r²SCAN. A nearly gapless cell's index can be a fifth from the others'.", "check_against_measurements": {"summary": "Against measurements on chalcogenide films and glasses, this method's mean error, and its root-mean-square error in a change, were: density 3% low and 4% (32 cases, and 1 with no value); Young's modulus 14% low and 20% (32 cases); index 7% high and 11% (18 cases); dielectric constant κ 4% high and 24% (8 cases, and 2 with no value); Tauc gap 22% low and 29% (27 cases). Over amorphous materials of all sorts, they were 1% high and 2% for 50 bond lengths, and 1% high and 13% for 53 coordination numbers. Between like materials the Tauc gap did no better than predicting no change. There were too few cases to judge dielectric constant κ. No formation energy or thermal conductivity was compared.", "properties": {"density": {"bar": "met", "least_change_taken_as_resolved": "10%"}, "Young's modulus": {"bar": "missed, with an error in a change of 20%, against a bar of 13% and 44% for predicting no change", "least_change_taken_as_resolved": "22%"}, "refractive index": {"bar": "missed, with an error in a change of 11%, against a bar of 3.5% and 22% for predicting no change", "least_change_taken_as_resolved": "13%"}, "mean bond length": {"bar": "missed, with an error in a change of 2.7% among films, against a bar of 2% and 22% for predicting no change", "least_change_taken_as_resolved": "4%"}, "mean coordination number": {"bar": "missed, with an error in a change of 13% (15% among films), against a bar of 10% and 69% for predicting no change", "least_change_taken_as_resolved": "17%"}}, "failed": {"Tauc gap, between like materials": "an error in a change of 29%, against a bar of 9% and 24% for predicting no change"}}, "atoms_in_the_cell": {"Ge": 27, "Sb": 18, "Se": 59}, "density_g_per_cm3": 4.951, "youngs_modulus_gpa": 27.263, "mean_coordination": 2.75, "mean_bond_length_angstrom": 2.539, "formation_energy_ev_per_atom": -0.159, "bulk_modulus_gpa": 20.211, "shear_modulus_gpa": 10.69, "failures": [], "structure_from_the_learned_potential": {"cubic_cell_side_angstrom": 14.347, "positions_angstrom": {"Ge": [[6.342, 7.935, 10.45], [11.023, 13.378, 0.891], [10.54, 13.738, 4.583], [0.196, 3.538, 11.881], [10.205, 2.046, 12.085], [10.664, 2.553, 5.516], [1.937, 6.255, 8.966], [8.155, 12.325, 6.74], [1.762, 9.775, 8.604], [9.613, 7.786, 3.071], [5.336, 3.636, 2.006], [11.793, 6.481, 14.148], [3.249, 10.742, 11.945], [13.943, 2.786, 6.814], [8.228, 11.118, 2.117], [13.936, 0.796, 3.638], [2.963, 0.853, 2.138], [12.924, 8.02, 9.005], [9.466, 7.318, 8.607], [12.923, 3.466, 3.009], [13.453, 7.341, 2.669], [4.739, 6.058, 7.107], [11.424, 5.116, 10.747], [6.85, 3.331, 12.11], [13.254, 0.267, 12.584], [3.02, 1.099, 4.676], [0.941, 6.699, 13.023]], "Sb": [[7.445, 9.381, 3.993], [2.756, 13.747, 10.078], [7.352, 0.083, 9.616], [8.423, 4.997, 6.042], [11.534, 11.747, 11.703], [7.304, 13.397, 13.9], [0.326, 10.206, 4.985], [8.863, 3.779, 1.687], [1.929, 4.532, 2.01], [0.212, 13.298, 7.135], [1.843, 11.902, 0.88], [2.017, 8.22, 6.359], [9.361, 9.618, 13.652], [5.755, 0.814, 5.697], [4.723, 5.522, 12.998], [5.151, 3.046, 9.249], [5.566, 10.196, 9.09], [4.388, 10.317, 3.493]], "Se": [[14.02, 6.332, 7.812], [5.698, 7.926, 12.762], [12.442, 4.301, 5.33], [3.972, 4.508, 3.683], [8.822, 0.155, 7.497], [1.059, 1.329, 12.31], [4.017, 13.161, 1.443], [9.928, 11.468, 5.423], [1.283, 2.769, 4.89], [10.41, 5.127, 8.593], [2.853, 6.485, 0.418], [12.593, 8.796, 4.338], [13.044, 12.441, 13.784], [7.092, 2.317, 2.906], [5.017, 0.478, 8.191], [8.051, 10.994, 8.729], [11.917, 1.646, 13.916], [4.137, 9.709, 5.969], [13.871, 10.194, 9.303], [7.789, 7.399, 6.938], [11.73, 5.677, 2.261], [7.848, 2.661, 9.78], [10.698, 2.207, 2.936], [2.007, 4.868, 11.172], [8.186, 1.849, 13.679], [6.079, 4.009, 6.416], [12.422, 7.233, 11.244], [1.458, 13.513, 4.782], [13.605, 8.285, 0.517], [9.117, 7.409, 0.581], [4.83, 1.916, 11.612], [0.957, 6.326, 3.699], [1.763, 9.839, 2.772], [11.037, 8.918, 7.911], [5.279, 5.933, 9.638], [1.074, 0.849, 8.624], [2.928, 8.86, 10.512], [9.395, 13.196, 12.301], [6.385, 5.312, 0.72], [5.31, 11.747, 11.227], [10.542, 10.721, 1.384], [5.537, 8.219, 2.61], [8.086, 13.51, 2.079], [3.962, 2.388, 0.532], [8.694, 7.737, 10.803], [3.275, 9.968, 14.167], [2.808, 4.491, 7.526], [12.846, 3.254, 10.257], [1.441, 12.271, 11.801], [2.668, 11.994, 8.057], [12.363, 0.738, 6.396], [12.351, 12.988, 3.093], [8.108, 5.757, 3.53], [6.124, 12.572, 5.486], [13.948, 4.71, 13.872], [0.726, 0.681, 1.412], [7.023, 10.627, 0.016], [9.999, 4.563, 12.522], [12.398, 13.852, 10.473]]}}, "structure_relaxed_by_dft": {"cubic_cell_side_angstrom": 14.351, "positions_angstrom": {"Ge": [[6.315, 7.778, 10.562], [11.081, 13.419, 0.874], [10.639, 13.748, 4.756], [0.179, 3.625, 11.828], [10.178, 2.023, 12.163], [10.038, 2.544, 5.362], [2.023, 6.123, 8.885], [8.679, 12.126, 7.215], [1.775, 9.697, 8.577], [9.604, 7.818, 2.839], [5.18, 3.707, 2.071], [11.654, 6.4, 14.056], [3.267, 10.739, 11.819], [13.751, 2.819, 6.692], [8.51, 11.173, 2.015], [13.835, 0.784, 3.569], [2.919, 0.89, 2.35], [12.898, 7.949, 8.991], [9.255, 7.376, 8.717], [12.697, 3.28, 3.033], [13.395, 7.276, 2.553], [4.888, 5.989, 7.191], [11.327, 5.154, 10.734], [6.741, 3.312, 12.033], [13.288, 0.394, 12.563], [2.915, 1.307, 4.972], [0.857, 6.849, 13.16]], "Sb": [[7.744, 9.612, 3.976], [2.958, 13.554, 9.715], [7.341, 0.034, 9.785], [8.655, 4.93, 5.83], [11.567, 11.915, 11.63], [7.28, 13.437, 13.876], [0.255, 10.159, 4.965], [8.622, 3.901, 1.595], [1.802, 4.488, 2.044], [0.03, 13.289, 7.026], [1.857, 11.867, 0.979], [1.875, 8.073, 6.412], [9.529, 9.647, 13.444], [6.391, 0.335, 5.52], [4.594, 5.461, 13.096], [5.288, 2.908, 8.969], [6.011, 9.857, 8.864], [4.097, 11.047, 4.304]], "Se": [[13.998, 6.217, 7.856], [5.465, 7.9, 12.795], [12.039, 4.154, 5.306], [3.79, 4.482, 3.782], [9.17, 14.345, 7.959], [1.051, 1.424, 12.231], [4.0, 13.154, 1.616], [10.528, 11.495, 5.858], [0.933, 2.851, 4.723], [10.207, 5.166, 8.62], [2.774, 6.492, 0.5], [12.54, 8.86, 4.112], [13.15, 12.55, 13.658], [6.956, 2.435, 2.925], [5.303, 0.379, 7.9], [8.324, 11.037, 9.328], [11.938, 1.704, 13.97], [4.263, 8.898, 5.769], [13.853, 10.131, 9.217], [7.436, 7.883, 7.317], [11.643, 5.63, 2.158], [7.943, 2.644, 9.836], [10.365, 2.239, 2.827], [2.041, 4.836, 11.084], [8.095, 1.887, 13.703], [6.257, 4.047, 6.269], [12.372, 7.265, 11.249], [1.302, 13.608, 4.699], [13.718, 8.319, 0.464], [9.052, 7.443, 0.355], [4.834, 1.847, 11.411], [0.837, 6.319, 3.692], [1.992, 9.926, 2.952], [10.961, 8.789, 7.923], [5.259, 5.774, 9.779], [1.143, 0.727, 8.5], [2.911, 8.759, 10.461], [9.431, 13.366, 12.314], [6.164, 5.513, 0.869], [5.342, 11.614, 11.14], [10.779, 10.715, 1.164], [5.554, 9.712, 2.594], [8.277, 13.565, 1.964], [3.858, 2.404, 0.601], [8.653, 7.542, 11.018], [3.169, 9.99, 14.081], [2.937, 4.32, 7.468], [12.79, 3.313, 10.239], [1.509, 12.314, 11.528], [2.804, 11.731, 7.797], [12.381, 0.588, 6.464], [12.326, 12.925, 3.074], [8.017, 5.921, 3.449], [6.573, 12.152, 5.953], [13.918, 4.746, 13.847], [0.711, 0.819, 1.426], [7.23, 10.62, 14.334], [10.031, 4.599, 12.651], [12.35, 14.083, 10.457]]}}, "run_times": ["melt and quench on a learned NEP in LAMMPS, and an anneal on PET-MAD-S 1.6, 6 runs (96 to 104 atoms): 801 to 1,024 s each on 4 vCPUs (AMD EPYC, Intel Xeon).", "r²SCAN+rVV10 relaxation in VASP, 6 runs (96 to 104 atoms): 418 to 2,261 s each on 16 vCPUs (AMD EPYC, Intel Xeon).", "r²SCAN response to a field in VASP, 4 runs (96 to 104 atoms): 1,197 to 3,010 s each on 16 vCPUs (AMD EPYC, Intel Xeon).", "r²SCAN+rVV10 force constants in VASP, 4 runs (96 to 104 atoms): 426 to 805 s each on 16 vCPUs (AMD EPYC, Intel Xeon).", "r²SCAN+rVV10 elastic constants in VASP, 6 runs (96 to 104 atoms): 668 to 1,481 s each on 16 vCPUs (AMD EPYC).", "HSE06 levels in VASP, 4 runs (96 to 104 atoms): 176 to 365 s each on 16 vCPUs (AMD EPYC, Intel Xeon).", "r²SCAN optical spectrum in VASP, 4 runs (96 to 104 atoms): 462 to 840 s each on 16 vCPUs (AMD EPYC)."]}